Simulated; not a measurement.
{"formula": "Rb2NaVBr6", "space_group": "Fm-3m", "property": "magnetic ground state among collinear orders", "method": {"name": "r²SCAN+U+rVV10 (U = 1 eV on V)", "program": "dft", "known_error": "On oxides and halides with a U in our tests, it told rightly whether a magnet has a net moment or is an antiferromagnet in 158 of 184, missed measured ordered moments by 0.3 μB on average, and gave an order to 10 of 11 that really have none. Its competing phases and elements may have used any of our builds. Put on one zero, their energies agreed within 0.13 meV per atom in nine of ten, but about one magnetic run in fifty ended in another state."}, "notes": ["The moments are spins alone, and a site's is that within a sphere whose radius is about 0.4 of its atom's shortest bond.", "In our tests on five chlorides and bromides, the gap in r²SCAN with a U was up to 1.5 eV too narrow."], "caution": "Some of these results are doubtful; see the notes after them.", "values": {"magnetic_order": "ferromagnetic", "kind_of_order_is_decided_in_this_method": false, "net_moment_μB_per_formula_unit": 2.0, "magnetisation_T": 0.076, "site_moments_μB": {"V": 1.84}, "list_of_orders": [{"order": "spins opposed in half of the V–V pairs at 7.57 Å", "energy_meV_per_magnetic_atom": -0.3}, {"order": "spins opposed in 2/3 of the V–V pairs at 7.57 Å", "energy_meV_per_magnetic_atom": -0.3}, {"order": "parallel spins", "energy_meV_per_magnetic_atom": 0}, {"order": "no moments", "energy_meV_per_magnetic_atom": 1995}]}, "structure": {"cell": {"a": 10.711}, "sites": [["Rb", "8c", 0.25, 0.25, 0.25], ["Na", "4a", 0, 0, 0], ["V", "4b", 0.5, 0.5, 0.5], ["Br", "24e", 0.2629, 0, 0]], "relaxed_in": "r²SCAN+U+rVV10 (U = 1 eV on V)", "starting_structure": "a calculated one from the Alexandria database"}, "ground_state": {"method": "r²SCAN+U+rVV10", "program": "dft", "energy_above_hull_meV_per_atom": 15}, "notes_on_the_results": {"notes": ["By their coarse meshes of k-points, the list's energies can be several meV off.", "The magnetic order is undecided, since the lowest states are too close to rank with confidence. One of them has opposed spins and no net moment, and the values are for another. The spins lie 7.6 Å or more apart and hardly couple, so they would be paramagnetic at all but the lowest temperatures.", "No state is clearly lower than this one, of those found from four collinear starts. The list's distances and energies, per V, are from rougher runs with fewer k-points, on the structure relaxed from parallel spins. With the full k-points, and relaxed only where that promised a gain, the best other state lies 0.3 meV per V lower. That is so slight that parallel spins are shown by convention. The gap depends on the order: in r²SCAN+U+rVV10 and on the same k-points, another state, with opposed spins and no net moment, has a gap that is 0.15 eV wider. In the list, the state at +1995 is a metal.", "The electrons with a U may settle in several states, and this is the lowest that a search found in this cell. The orbitals with a U have less symmetry than the starting structure, and the atoms were free to follow. A run that starts from free atoms' orbitals, with high parallel spins, ends instead in a metal. That lies 43 meV per atom above the lowest state that a search of the orbitals finds, with both on a starting guess that a learned potential had relaxed and DFT hadn't."]}}